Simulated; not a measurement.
{"formula": "K2NaYF6", "space_group": "Fm-3m", "property": "Seebeck coefficient against doping and temperature", "of": {"carriers": "holes"}, "method": {"name": "Boltzmann equation at a constant relaxation time, on HSE06's bands with spin–orbit coupling, as our own script fitted them to its levels and r²SCAN's", "program": "The DFT code and BoltzTraP2 26.3.1", "known_error": "In our only tests with gaps over 1 eV in r²SCAN, on three oxides and TiCoSb, whose gaps reach 2.2 eV, it fell short of all 14 measured coefficients, typically by a third."}, "notes": ["BoltzTraP2 interpolated the bands from 40 k-points that symmetry leaves distinct, and misses further points near the edges by about 2 meV.", "Each mass is that of one parabolic band with as many holes and the same conductivity or Seebeck coefficient.", "While one sign of carrier conducts, the coefficient depends on how the relaxation time changes with energy, and not on its length. The second set of values has scattering in proportion to the density of states, which in doped crystals missed measurements by more, nearly always falling short, and sometimes had the wrong sign.", "Doping only moves the Fermi level in the static crystal's bands, which is crude at 10²¹ per cm³. Phonon drag and polarons are left out, and whether the crystal can be so doped or so heated isn't calculated.", "The remaining notes are on the crystal's structure and ground state.", "The gap of a halide in r²SCAN is typically 25 to 35% too narrow, by our tests."], "caution": "Some of these results are doubtful; see the notes after them.", "structure": {"cell": {"a": 8.727}, "sites": [["K", "8c", 0.25, 0.25, 0.25], ["Na", "4a", 0, 0, 0], ["Y", "4b", 0.5, 0.5, 0.5], ["F", "24e", 0.2536, 0, 0]], "relaxed_in": "r²SCAN", "starting_structure": "a calculated one from the Materials Project"}, "values": {"net_doping_per_cm3": [1e+18, 1e+19, 1e+20, 1e+21], "seebeck_coefficient_microvolt_per_K": {"300 K": [828, 630, 431, 232], "600 K": [871, 672, 474, 274], "900 K": [903, 704, 506, 307]}, "seebeck_coefficient_with_scattering_by_density_of_states_microvolt_per_K": {"300 K": [805, 606, 409, 216], "600 K": [851, 652, 454, 254], "900 K": [881, 683, 484, 285]}, "conductivity_over_relaxation_time_1e18_per_ohm_m_s": {"300 K": [0.0054, 0.054, 0.54, 5.4], "600 K": [0.0043, 0.043, 0.43, 4.2], "900 K": [0.0033, 0.033, 0.33, 3.2]}, "fermi_level_below_the_valence_band_top_eV": {"300 K": [-0.19, -0.13, -0.07, 0.0], "600 K": [-0.43, -0.31, -0.19, -0.06], "900 K": [-0.68, -0.51, -0.33, -0.14]}, "conductivity_mass_in_electron_masses": {"300 K": [5.2, 5.2, 5.2, 5.2], "600 K": [6.5, 6.5, 6.5, 6.7], "900 K": [8.6, 8.6, 8.7, 8.9]}, "seebeck_mass_in_electron_masses": {"300 K": [13, 13, 13, 13], "600 K": [9.3, 9.3, 9.3, 8.9], "900 K": [7.9, 7.9, 7.9, 7.8]}, "highest_power_factor_over_relaxation_time_1e10_W_per_m_K2_s": {"300 K": 29, "600 K": 32, "900 K": 30}, "doping_at_that_power_factor_per_cm3": {"300 K": 1e+21, "600 K": 1e+21, "900 K": 1e+21}, "seebeck_coefficient_at_that_power_factor_microvolt_per_K": {"300 K": 232, "600 K": 274, "900 K": 307}, "gap_of_these_bands_eV": 8.57}, "ground_state": {"method": "r²SCAN", "program": "dft", "energy_above_hull_meV_per_atom": 50, "magnetic_order": "none"}, "notes_on_the_results": {"notes": ["The holes are so heavy that they may hop rather than move in bands, which the calculation assumes.", "The bands are r²SCAN's, corrected by a fit to HSE06's own levels at 36 k-points. Near the edges the fit misses a point that is left out of it by about 1 meV, on average.", "The bands have a gap of 8.57 eV, against a gap of 7.33 eV in r²SCAN with spin–orbit coupling.", "Within 0.3 eV of their top, the valence bands have maxima at Γ (one valley, shared by 2 bands), at Γ (one valley, 0.03 eV lower), at Γ (one valley, shared by 2 bands, 0.17 eV lower), at Γ (one valley, 0.25 eV lower) and further off at other points. Valleys with a barrier of under 15 meV between them count as one.", "The highest power factor is sought among the dopings of 10¹⁷ to 10²¹ per cm³ that give the coefficient the carriers' own sign, and leave the Fermi level within 0.5 eV of the gap. At 300, 600 and 900 K it is still rising at one of those limits."]}, "run_times": {"this_property": ["r²SCAN+SOC single point with band energies, 4 runs (10 atoms, 4×4×4 k-mesh): from 13 s (bands at 4 k-points) to 19 s (bands at 16 k-points) on 4 vCPUs (Intel Xeon), summing to 62 s.", "r²SCAN+SOC single point with band energies (10 atoms, 4×4×4 k-mesh, bands at 38 k-points): 12 s on 16 vCPUs (Intel Xeon).", "Gaussian-process model of a hybrid's correction to the bands, 3 runs: 1 to 2 s each on 4 vCPUs (Intel Xeon), summing to 5 s.", "HSE06+SOC single point with band energies, 2 runs (10 atoms, 3×3×3 k-mesh, light settings): 29 s (bands at 25 k-points) and 43 s (bands at 7 k-points) on 16 vCPUs.", "BoltzTraP2, band interpolation and Boltzmann transport (10 atoms, 15 bands, 40 irreducible k-points): 8 s on 4 vCPUs (Intel Xeon).", "BoltzTraP2, band interpolation and search for valleys (10 atoms, 15 bands, 40 irreducible k-points): 2 s on 4 vCPUs (Intel Xeon).", "Together these used 28 vCPU-minutes."]}}